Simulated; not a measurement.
{"formula": "La2NiPtO6", "space_group": "P2_1/c", "property": "magnetic ordering temperature, exchange couplings and magnons", "method": {"name": "r²SCAN+U (U = 2.4 eV on Ni) fit to collinear orders' energies, with a classical Monte Carlo", "program": "The DFT code and UppASD 6.0.2", "known_error": "On oxides and fluorides with a U it was mostly too low, and came within a quarter of the measured ordering temperature for 7 of 9 in our first test but only 1 of 11 in a second, where it gave 0.1 to 2 times the measured one, and it was far too high for a ferromagnetic iodide."}, "notes": ["The couplings are from the energies of collinear orders, with the relaxed crystal held. 17 runs were made, in cells of up to 40 atoms. The k-meshes have 16 to 36 points.", "The magnons are from linear spin-wave theory without anisotropy.", "The Curie–Weiss temperature is much rougher than an ordering temperature, and can have the wrong sign where couplings compete.", "A coupling's neighbours are the number of such pairs that an atom of its first site has, on average.", "With the same couplings, quantum spins S would have mean-field and Curie–Weiss temperatures (S + 1)/S times as large as these classical ones.", "With a U the couplings and magnons may still be too strong. Classical spins order too low, which can hide that in the temperature.", "The values leave out spin–orbit coupling.", "The remaining notes are on the crystal's structure and ground state.", "In our tests on oxides of divalent Mn or Ni, the gap in r²SCAN with a U was mostly too narrow, by up to 1.8 eV.", "With spin–orbit coupling a gap in r²SCAN+U is usually too narrow, so it needn't be nearer the real one than the gap without.", "r²SCAN+U can choose the wrong magnetic order, or give one to a crystal that really has none."], "caution": "The crystal's structure or ground state is in some doubt; see the notes after the results.", "structure": {"cell": {"a": 5.571, "b": 5.671, "c": 9.664, "beta": 125.09}, "sites": [["La", "4e", 0.2386, 0.0489, 0.7495], ["Ni", "2a", 0, 0, 0], ["Pt", "2d", 0.5, 0, 0.5], ["O", "4e", 0.1616, 0.2046, 0.4539], ["O", "4e", 0.251, 0.7092, 0.4533], ["O", "4e", 0.3385, 0.0201, 0.2516]], "relaxed_in": "r²SCAN+U (U = 2.4 eV on Ni)", "starting_structure": "a calculated one from the Open Quantum Materials Database"}, "values": {"neel_temperature_K": 18, "mean_field_temperature_K": 26, "curie_weiss_temperature_K": -15, "model_keeps_the_order": true, "magnon_bandwidth_meV": 7.5, "fastest_magnon_speed_km_per_s": 4.3, "mean_spins_with_what_they_induce_μB": {"Ni": 2.0}, "chief_couplings": [{"pair": "Ni–Ni", "distance_Å": 5.57, "neighbours": 2, "spins": "opposed", "J_meV": -0.05}, {"pair": "Ni–Ni", "distance_Å": 5.61, "neighbours": 8, "spins": "half opposed", "J_meV": 0.23}, {"pair": "Ni–Ni", "distance_Å": 5.67, "neighbours": 2, "spins": "parallel", "J_meV": 0.25}, {"pair": "Ni–Ni", "distance_Å": 7.91, "neighbours": 2, "spins": "opposed", "J_meV": -0.99}, {"pair": "Ni–Ni", "distance_Å": 7.95, "neighbours": 2, "spins": "opposed", "J_meV": -2.04}]}, "ground_state": {"method": "r²SCAN+U", "program": "dft", "energy_above_hull_meV_per_atom": 0, "magnetic_order": "antiferromagnetic"}, "notes_on_the_results": {"notes": ["They are fitted to E = −Σ J e·e over pairs of unit vectors, so a positive J favours parallel spins. There are 6 couplings, out to 7.9 Å, which take in those of longer bonds. The fit misses the energies by 0.02 meV per spin, where those energies span 7.2 meV per spin.", "All of one atom's couplings add up to: Ni +6.80 meV. In such a sum each counts as positive where it favours this order. In the model, parallel spins lie 5.3 meV per spin above this order, with the structure held.", "In the model this order is stable against every small turn, so no spiral, canting or other order lies lower.", "The remaining notes are on the crystal's structure and ground state.", "The ground state's band edges weren't searched for again with spin–orbit coupling, so its gap with that may be too wide."]}, "run_times": {"this_property": ["r²SCAN+U single point, 16 runs (spin-polarised): from 18 s (20 atoms, 36 k-points) to 2.2 min (40 atoms, 16 k-points) on 16 vCPUs, summing to 13 min.", "r²SCAN+U single point (20 atoms, 36 k-points, spin-polarised): 47 s on 4 vCPUs (AMD EPYC).", "UppASD, classical Heisenberg Monte Carlo temperature scan with the model's ground state and spin waves (4 spins and 32 couplings per cell, supercells of some thousands of spins): 12 s on 16 vCPUs (Intel Xeon).", "Together these used 3.5 vCPU-hours."]}}